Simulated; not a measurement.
{"formula": "SiH2Se", "space_group": "Pnna", "property": "band gap", "method": {"name": "HSE06, without phonons or spin–orbit coupling, but for the values that name the coupling", "program": "dft", "known_error": "In our tests on 150 semiconductors to which it gave 1 to 4 eV, HSE06 missed the measured gap by 0.3 eV on average, and was up to about 1 eV too narrow in ionic ones."}, "notes": ["HSE06's band edges were sought on its k-mesh, at points where the ground state's bands lie at or near their edges, and where its own levels pointed to a narrower gap. So a place that symmetry doesn't fix is usually taken from those bands, and is only rough.", "Coordinates of k are in the reciprocal axes of the conventional cell."], "structure": {"cell": {"a": 6.268, "b": 4.422, "c": 10.431}, "sites": [["Si", "4c", 0.25, 0, 0.1294], ["H", "8e", 0.1276, 0.2144, 0.0487], ["Se", "4d", 0.4975, 0.25, 0.25]], "relaxed_in": "r²SCAN+rVV10", "starting_structure": "a calculated one from the Alexandria database"}, "values": {"band_gap_eV": 3.95, "gap_type": "direct", "valence_top_at": "near k = (0, 0, 0.11)", "conduction_bottom_at": "near k = (0, 0, 0.11)", "least_direct_gap_eV": 3.95, "band_gap_with_spin_orbit_eV": 3.94}, "ground_state": {"method": "r²SCAN+rVV10", "program": "dft", "energy_above_hull_meV_per_atom": 7, "band_gap_eV": 3.3, "magnetic_order": "none"}, "notes_on_the_results": {"notes": ["The gap with spin–orbit coupling is HSE06's, less the 0.01 eV that the coupling takes from the gap in r²SCAN on this structure."]}, "run_times": {"this_property": ["HSE06 single point with band energies (16 atoms, 30 k-points, bands at 4 k-points): 11 s on 16 vCPUs (Intel Xeon).", "r²SCAN single point, 2 runs (16 atoms): 10 s (36 k-points) and 13 s (126 k-points) on 4 vCPUs (Intel Xeon).", "r²SCAN single point with band energies (16 atoms, 36 k-points, bands at 72 k-points): 11 s on 16 vCPUs (Intel Xeon).", "r²SCAN single point with band energies, 2 runs (16 atoms, 36 k-points): 10 s (bands at 4 k-points) and 11 s (bands at 7 k-points) on 4 vCPUs (Intel Xeon).", "r²SCAN+SOC single point with band energies (16 atoms, 36 k-points, with a search for the band edges over many further k-points): 5 s on 16 vCPUs (AMD EPYC).", "Together these used 10 vCPU-minutes.", "Of these, the runs added for a study of the band edges with spin–orbit coupling (methods run: r²SCAN, r²SCAN+SOC) used 7.2 vCPU-minutes.", "A calculation may also rest on runs that weren't added for it."]}}